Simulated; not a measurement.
{"formula": "CoGeRuO6", "space_group": "P-31c", "property": "a calculation that gave no result", "of": {"calculation": "magnetocrystalline anisotropy", "settings": {"functional": "r2SCAN", "self-consistent": false}}, "method": {"name": "magnetocrystalline anisotropy, for the crystal as relaxed in r²SCAN+U (U = 2.3 eV on Co)", "program": "dft"}, "notes": ["The remaining notes are on the crystal's structure and ground state.", "r²SCAN+U can choose the wrong magnetic order, or give one to a crystal that really has none."], "caution": "The crystal's structure or ground state is in some doubt; see the notes after the results.", "structure": {"cell": {"a": 4.956, "c": 8.634}, "sites": [["Co", "2b", 0, 0, 0], ["Ge", "2c", "1/3", "2/3", 0.25], ["Ru", "2d", "2/3", "1/3", 0.25], ["O", "12i", 0.0054, 0.3557, 0.1315]], "relaxed_in": "r²SCAN+U (U = 2.3 eV on Co)", "starting_structure": "a calculated one from the Alexandria database"}, "ground_state": {"method": "r²SCAN+U", "program": "dft", "energy_above_hull_meV_per_atom": 99, "magnetic_order": "ferrimagnetic"}, "notes_on_the_results": {"notes": ["The anisotropy is not settled, since the spins' response to spin–orbit coupling comes out unstable. An unstable response may be the method's fault, or the calculated collinear order may be no minimum.", "The remaining notes are on the crystal's structure and ground state.", "The Co and Ru ions lie on a symmetry axis and, by a rough count from the net moment, may have their d level partly filled, and no run started from a Jahn–Teller distortion that alternates from ion to ion. So r²SCAN+U could have missed a gap that needs such a distortion, or an order of the orbitals or charges.", "The crystal comes out as a metal with its U, which suits insulators: a U favours moments, and an order of charges or orbitals that would open a gap can be missed.", "The ground state leaves out spin–orbit coupling, which is strong on Ru, and can change or remove the moments, and with them the order and any gap."]}, "run_times": {"this_calculation": ["r²SCAN single point with force-theorem magnetic anisotropy, stopped by an error, 3 runs (18 atoms, 320 k-points, spin-polarised): 49 s to 1.9 min each on 16 vCPUs (AMD EPYC), summing to 3.5 min."]}}